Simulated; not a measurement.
{"formula": "InMo3Te3", "space_group": "P6_3/m", "property": "phonon spectrum", "method": {"name": "harmonic phonons by finite displacements in r²SCAN+rVV10", "program": "The DFT code for the forces and phonopy 4.13 for the interpolation, with our own scripts for the force constants and sums", "known_error": "In our tests on crystals that r²SCAN makes metals without moments, the entropy at 298 K was typically 2% from the measured one and at worst 13% too low (13 crystals), the highest optical frequency at Γ, without any longitudinal shift, typically 4% and at worst 14% (14), and the zone's boundary wasn't tested."}, "notes": ["The force constants are from frozen waves at 6 distinct wavevectors, on a superlattice that is at least 18 Å across.", "The k-mesh stands for a supercell 37 Å across, and not the 48 or more that we aim at in a metal, to keep within our limits on one calculation's memory and time. The softest waves were calculated again with more k-points.", "The electrons are smeared by 0.15 eV, which weakens any anomaly that comes from the Fermi surface.", "The sums over the modes are given whether or not the crystal survives to each temperature, and leave out anharmonicity, thermal expansion and the electrons' part.", "The k-points can move a metal's low modes far: in our tests a denser mesh raised one by half in one metal, and made a large imaginary one real in another.", "An instability that the Fermi surface causes between the calculated wavevectors could be missed, as could a weak one to a uniform strain.", "The Debye temperature is that of a Debye spectrum with the same mean frequency, and can lie far from the usual one, which rests on the sound waves.", "The dispersion's lines are in the reciprocal axes of the conventional cell, and run from Γ up to the wave that doubles the primitive cell. A point with * is interpolated, which is least sure for the lowest branches, and can make a real mode imaginary.", "The values leave out spin–orbit coupling."], "caution": "Some of these results are doubtful; see the notes after them.", "values": {"has_imaginary_modes": null, "highest_frequency_cm-1": 287, "optical_frequencies_at_gamma_cm-1": [17, 39, 40, 40, 40, 41, 41, 42, 88, 88, 90, 94, 94, 94, 94, 98, 98, 123, 123, 123, 135, 145, 151, 171, 171, 180, 203, 203, 203, 203, 241, 241, 244, 244, 254, 269, 269, 274, 278], "frequencies_at_zone_boundary_cm-1": {"M": [21, 26, 28, 34, 36, 36, 38, 38, 48, 54, 73, 83, 85, 90, 91, 93, 95, 98, 100, 103, 119, 123, 133, 137, 144, 146, 172, 175, 180, 203, 203, 204, 204, 242, 243, 245, 245, 254, 269, 269, 274, 279], "L": [32, 32, 33, 33, 48, 48, 65, 65, 68, 68, 73, 73, 104, 104, 106, 106, 109, 109, 122, 122, 124, 124, 136, 136, 174, 174, 174, 174, 181, 181, 181, 181, 204, 204, 234, 234, 275, 275, 276, 276, 277, 277], "A": [32, 32, 32, 32, 47, 47, 68, 68, 68, 68, 75, 75, 105, 105, 105, 105, 109, 109, 123, 123, 123, 123, 135, 135, 174, 174, 174, 174, 181, 181, 181, 181, 203, 203, 234, 234, 275, 275, 275, 275, 277, 277]}, "dispersion_cm-1": {"(ζ, 0, 0)": {"ζ = 0": [0, 0, 0, 17, 39, 40, 40, 40, 41, 41, 42, 88, 88, 90, 94, 94, 94, 94, 99, 99, 123, 123, 123, 135, 145, 151, 171, 171, 180, 203, 203, 203, 203, 241, 241, 244, 244, 254, 269, 269, 274, 278], "ζ = 1/4*": [14, 19, 25, 32, 32, 37, 38, 39, 46, 50, 59, 85, 86, 90, 92, 93, 95, 96, 100, 101, 120, 123, 127, 136, 145, 148, 171, 173, 180, 203, 203, 203, 204, 241, 242, 244, 244, 254, 269, 269, 274, 278], "ζ = 1/2": [21, 26, 28, 34, 36, 36, 38, 38, 48, 54, 73, 83, 85, 90, 91, 93, 95, 98, 100, 103, 119, 123, 133, 137, 144, 146, 172, 175, 180, 203, 203, 204, 204, 242, 243, 245, 245, 254, 269, 269, 274, 279]}, "(ζ, ζ, 0)": {"ζ = 0": [0, 0, 0, 17, 39, 40, 40, 40, 41, 41, 42, 88, 88, 90, 94, 94, 94, 94, 99, 99, 123, 123, 123, 135, 145, 151, 171, 171, 180, 203, 203, 203, 203, 241, 241, 244, 244, 254, 269, 269, 274, 278], "ζ = 1/3*": [24, 32, 32, 32, 34, 34, 36, 44, 44, 54, 76, 83, 83, 91, 91, 91, 97, 97, 102, 102, 121, 121, 135, 138, 143, 146, 173, 173, 180, 203, 203, 204, 204, 242, 242, 245, 245, 254, 269, 269, 274, 279], "ζ = 1/2": [21, 26, 28, 34, 36, 36, 38, 38, 48, 54, 73, 83, 85, 90, 91, 93, 95, 98, 100, 103, 119, 123, 133, 137, 144, 146, 172, 175, 180, 203, 203, 204, 204, 242, 243, 245, 245, 254, 269, 269, 274, 279]}, "(0, 0, ζ)": {"ζ = 0": [0, 0, 0, 17, 39, 40, 40, 40, 41, 41, 42, 88, 88, 90, 94, 94, 94, 94, 99, 99, 123, 123, 123, 135, 145, 151, 171, 171, 180, 203, 203, 203, 203, 241, 241, 244, 244, 254, 269, 269, 274, 278], "ζ = 1/4": [31, 31, 37, 37, 41, 43, 45, 45, 56, 85, 85, 86, 88, 98, 98, 100, 100, 104, 104, 106, 127, 127, 136, 138, 169, 169, 176, 189, 189, 190, 190, 202, 217, 217, 217, 250, 265, 265, 273, 279, 279, 280], "ζ = 1/2": [32, 32, 32, 32, 47, 47, 68, 68, 68, 68, 75, 75, 105, 105, 105, 105, 109, 109, 123, 123, 123, 123, 135, 135, 174, 174, 174, 174, 181, 181, 181, 181, 203, 203, 234, 234, 275, 275, 275, 275, 277, 277]}}, "density_of_states": {"bin_width_cm-1": 20, "percent_of_modes": [0, 12, 8, 4, 11, 11, 9, 2, 7, 10, 5, 3, 5, 11, 1]}, "mean_frequency_cm-1": 141, "mean_frequency_by_element_cm-1": {"In": 39, "Mo": 209, "Te": 107}, "debye_temperature_of_the_mean_frequency_K": 270, "widest_gap_cm-1": 0, "zero_point_energy_meV_per_atom": 26.2, "vibrational_free_energy_meV_per_atom": {"50 K": 25, "100 K": 18, "200 K": -7, "298 K": -43, "600 K": -199, "1000 K": -465}, "vibrational_entropy_J_per_K_mol_atoms": {"50 K": 7.3, "100 K": 16.9, "200 K": 31.0, "298 K": 40.3, "600 K": 57.2, "1000 K": 69.9}, "isochoric_heat_capacity_J_per_K_mol_atoms": {"50 K": 10.2, "100 K": 17.5, "200 K": 22.5, "298 K": 23.7, "600 K": 24.6, "1000 K": 24.8}, "isochoric_specific_heat_at_298_K_J_per_g_K": 0.212, "mean_on_site_force_constant_N_per_m": {"In": 11, "Mo": 267, "Te": 98}, "rms_displacement_along_one_axis_at_298_K_Å": null, "rms_displacement_along_one_axis_at_0_K_Å": null, "rms_displacement_by_axis_at_298_K_Å": null}, "structure": {"cell": {"a": 9.456, "c": 4.581}, "sites": [["In", "2c", "1/3", "2/3", 0.25], ["Mo", "6h", 0.03, 0.1736, 0.25], ["Te", "6h", 0.373, 0.3073, 0.25]], "relaxed_in": "r²SCAN+rVV10", "starting_structure": "a calculated one from the Materials Project"}, "ground_state": {"method": "r²SCAN+rVV10", "program": "dft", "energy_above_hull_meV_per_atom": 0, "magnetic_order": "none"}, "notes_on_the_results": {"notes": ["The mode of 17 cm⁻¹ at Γ is within the calculation's noise of zero, and so might be imaginary.", "The zone's boundary is listed only where a wave doubles the cell. The softest mode there has 45% of its kinetic energy on Te, 37% on Mo and 18% on In, and moves the atoms mostly perpendicular to c.", "The spectrum has no gap wider than 6 cm⁻¹.", "A mode at Γ or on the zone's boundary is too soft, beside the calculation's noise, to be sure of its frequency or that it's real, so the displacements are unsettled and may be far off, and the sums at 50 to 200 K are less sure than the rest.", "It's calculated as a metal, without LO–TO splitting, so if the real crystal has a gap, the top of each band of modes may be too low."]}, "run_times": {"this_property": ["r²SCAN+rVV10 single point (14 atoms, 128 k-points): 35 s on 4 vCPUs (AMD EPYC).", "r²SCAN+rVV10 single point, 69 runs: from 17 s (14 atoms, 432 k-points) to 3.6 min (28 atoms, 216 k-points) on 16 vCPUs (AMD EPYC), summing to 1.7 h.", "phonopy, phonon spectrum and thermal properties from given force constants (14 atoms): 2 s on 4 vCPUs (Intel Xeon).", "phonopy, phonon density of states from given force constants (14 atoms): 2 s on 4 vCPUs (Intel Xeon).", "phonopy, phonon dispersion from given force constants (14 atoms): 2 s on 4 vCPUs (Intel Xeon).", "Together these used 28 vCPU-hours."]}}